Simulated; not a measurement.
{"material": "AuCu on Si(001)", "family": "metallic compounds on silicon and germanium", "design": {"semiconductor": "Si", "face": "(001)", "contact": "AuCu"}, "name": "AuCu on Si(001)", "semiconductor": "Si", "semiconductor_face": "(001)", "contact": "AuCu", "contact_structure": "relaxed from COD 9004223", "contact_space_group": "P4/mmm", "spin": "none, so any magnetic order is left out", "terminating_element": null, "segregated_element": null, "method": "Periodic cells of alternating semiconductor and contact, each with two interfaces and its own orientation of the contact, which takes the strain. The learned potential PET-MAD chose each cell's endings and arrangement. Our DFT code then relaxed all but the semiconductor's middle in r²SCAN (PAW, 480 eV). A barrier joins r²SCAN's Fermi level to the bulk's HSE06 band edges through the electrostatic potential in that middle, with spin–orbit coupling in the valence edge. It and the interface energy are means of the cell's two interfaces. The interface energy is against the bulk semiconductor and the strained contact, whose strain energy is the learned potential's, at the chemical potentials given, and against the pure element for any added atoms. A relaxation has settled once its forces are under 0.12 eV/Å and the next step promises under 0.03 eV, or once they are under 0.35 eV/Å and two steps have gained under 0.03 eV.", "check_against_measurements": {"summary": "This method failed its comparison with measurements on such contacts. Against published barriers of 12 compound contacts on Si and Ge, half of them sputtered nitrides and most with one reading, it was 0.30 eV off (root mean square). The difference between two contacts was 0.36 eV off, which is worse than the 0.26 eV of predicting none, and had the right sign in only 7 of 18 pairs that differ by 0.2 eV or more. Three of the nitrides, including the worst miss, had an amorphous layer at the interface, which the calculation lacks, but it fails without them too. SiGe and interface energies are unchecked. So these values are this method's, and aren't known to be a real contact's.", "properties": {}}, "notes": ["every interface is clean and at 0 K; the search lets the outer 3 to 4 Å of each crystal mix, which for a reactive metal can take up most or all of the contact, as that may be only 11 Å thick", "the search is short and can miss the lowest arrangement, and the barriers have no image lowering or band bending", "the k-mesh is shifted to leave out the zone's centre, so states at a band's very edge aren't sampled; a negative barrier means that the Fermi level lies in the band, and its size is rough", "VASP supplied the band edges' small steps from the k-mesh to the true extrema, and the spin–orbit shift"], "caution": "Some of these results are doubtful; see the notes after them.", "electron_barrier_eV": 0.64, "hole_barrier_eV": 0.48, "hse06_band_gap_eV": 1.12, "interface_energy_J_per_m2": 0.69, "values_are": "means over the cells", "cells_without_a_result": 0, "barrier_standard_error_eV": 0.07, "barrier_standard_error_is": "from the 0.14 eV by which such a contact's cells usually scatter", "chemical_potentials_against_the_elements_eV": {"Si": 0.0, "Au": -0.06, "Cu": -0.06}, "cells": [{"contact_face": "(001)", "contact_strains_percent": [-0.7, -0.7], "area_angstrom2": 74.0, "formula": "Au45Cu36Si80", "electron_barrier_eV": 0.7, "hole_barrier_eV": 0.42, "interface_energy_J_per_m2": 0.78, "k_mesh": [4, 4, 1], "largest_force_eV_per_angstrom": 0.023, "relaxation_settled": true, "thickest_mixed_layer_angstrom": 0.0, "contact_atoms": 81, "contact_atoms_over_3.6_angstrom_from_the_semiconductors": 59, "structure_from_the_learned_potential": {"lattice_angstrom": [[3.846, 7.693, 0.0], [-7.693, 3.846, 0.0], [2.562, -0.648, 38.517]], "species": ["Cu", "Cu", "Cu", "Cu", "Cu", "Cu", "Cu", "Cu", "Cu", "Au", "Au", "Au", "Au", "Au", "Au", "Au", "Au", "Au", "Si", "Si", "Si", "Si", "Si", "Si", "Si", "Si", "Si", "Si", "Si", "Si", "Si", "Si", "Si", "Si", "Si", "Si", "Si", "Si", "Si", "Si", "Si", "Si", "Si", "Si", "Si", "Si", "Si", "Si", "Si", "Si", "Si", "Si", "Si", "Si", "Si", "Si", "Si", "Si", "Si", "Si", "Si", "Si", "Si", "Si", "Si", "Si", "Si", "Si", "Si", "Si", "Si", "Si", "Si", "Si", "Si", "Si", "Si", "Si", "Si", "Si", "Si", "Si", "Si", "Si", "Si", "Si", "Si", "Si", "Si", "Si", "Si", "Si", "Si", "Si", "Si", "Si", "Si", "Si", "Au", "Au", "Au", "Au", "Au", "Au", "Au", "Au", "Au", "Cu", "Cu", "Cu", "Cu", "Cu", "Cu", "Cu", "Cu", "Cu", "Au", "Au", "Au", "Au", "Au", "Au", "Au", "Au", "Au", "Cu", "Cu", "Cu", "Cu", "Cu", "Cu", "Cu", "Cu", "Cu", "Au", "Au", "Au", "Au", "Au", "Au", "Au", "Au", "Au", "Cu", "Cu", "Cu", "Cu", "Cu", "Cu", "Cu", "Cu", "Cu", "Au", "Au", "Au", "Au", "Au", "Au", "Au", "Au", "Au"], "cartesian_positions_angstrom": [[-0.002, 3.845, -13.963], [1.286, 6.492, -13.944], [-1.285, 1.196, -13.943], [-6.321, 3.854, -13.944], [-1.375, 7.682, -13.944], [-3.847, 2.599, -13.942], [-3.848, 8.942, -13.944], [-2.662, 5.208, -13.853], [-5.031, 6.325, -13.852], [-1.835, 3.168, -12.27], [-1.922, 9.618, -12.262], [1.832, 4.523, -12.272], [0.698, 1.835, -12.217], [-0.697, 5.856, -12.217], [0.642, 8.326, -12.101], [3.206, 7.057, -12.099], [-3.311, 7.219, -11.866], [-4.38, 4.324, -11.855], [-3.842, 2.29, -10.368], [-3.842, 9.248, -10.365], [0.014, 2.654, -10.046], [-3.842, 5.78, -10.034], [-0.002, 5.051, -10.043], [-1.919, 9.62, -8.978], [-1.96, 2.035, -8.908], [1.97, 5.667, -8.906], [-5.798, 5.853, -8.762], [-1.888, 5.696, -8.764], [1.926, 7.698, -7.632], [-1.858, 7.716, -7.539], [-5.829, 3.832, -7.54], [-1.967, 3.822, -7.378], [-5.722, 7.727, -7.376], [0.047, 7.692, -6.164], [-3.92, 3.842, -6.109], [-3.768, 7.698, -6.108], [-7.735, 3.848, -6.165], [0.001, 3.847, -6.084], [0.0, 9.616, -4.76], [-3.846, 5.77, -4.76], [-3.846, 9.616, -4.76], [0.0, 1.923, -4.76], [0.0, 5.77, -4.76], [1.923, 5.77, -3.4], [-1.923, 1.923, -3.4], [-1.923, 5.77, -3.4], [-1.923, 9.616, -3.4], [-5.77, 5.77, -3.4], [1.923, 7.693, -2.04], [-1.923, 3.846, -2.04], [-1.923, 7.693, -2.04], [-5.77, 3.846, -2.04], [-5.77, 7.693, -2.04], [-3.846, 7.693, -0.68], [-7.693, 3.846, -0.68], [0.0, 3.846, -0.68], [0.0, 7.693, -0.68], [-3.846, 3.846, -0.68], [-3.846, 9.616, 0.68], [0.0, 1.923, 0.68], [0.0, 5.77, 0.68], [0.0, 9.616, 0.68], [-3.846, 5.77, 0.68], [-1.923, 5.77, 2.04], [-1.923, 9.616, 2.04], [-5.77, 5.77, 2.04], [1.923, 5.77, 2.04], [-1.923, 1.923, 2.04], [-1.923, 7.693, 3.4], [-5.77, 3.846, 3.4], [-5.77, 7.693, 3.4], [1.923, 7.693, 3.4], [-1.923, 3.846, 3.4], [0.0, 3.846, 4.76], [0.0, 7.693, 4.76], [-3.846, 3.846, 4.76], [-3.846, 7.693, 4.76], [-3.846, 11.539, 4.76], [-0.079, 5.764, 6.108], [0.074, 9.62, 6.108], [-3.89, 5.77, 6.163], [-3.85, 9.615, 6.084], [0.044, 1.922, 6.163], [-1.88, 9.642, 7.375], [1.873, 5.739, 7.377], [-1.863, 1.937, 7.538], [-1.986, 5.748, 7.54], [-5.769, 5.768, 7.628], [-1.958, 7.767, 8.761], [1.953, 7.612, 8.762], [-5.73, 3.738, 8.902], [1.88, 3.949, 8.904], [-1.925, 3.84, 8.975], [-0.003, 7.695, 10.031], [-3.854, 10.81, 10.036], [-3.841, 8.414, 10.042], [-3.85, 3.466, 10.357], [-0.002, 4.205, 10.36], [-0.536, 6.236, 11.849], [0.532, 9.134, 11.861], [0.64, 2.547, 12.094], [-4.49, 5.123, 12.093], [3.143, 7.771, 12.208], [-3.15, 7.594, 12.211], [2.011, 5.08, 12.258], [-2.019, 10.283, 12.263], [-1.924, 3.839, 12.255], [-1.186, 8.24, 13.845], [1.182, 7.12, 13.845], [-0.001, 4.512, 13.935], [-3.851, 3.163, 13.935], [-5.133, 6.958, 13.936], [-1.376, 1.904, 13.937], [-2.476, 5.767, 13.939], [-6.411, 4.559, 13.937], [-3.853, 9.607, 13.955], [1.926, 5.123, 15.679], [-3.188, 7.678, 15.666], [-0.621, 6.405, 15.729], [0.623, 2.563, 15.714], [-4.474, 5.109, 15.715], [-1.926, 3.836, 15.728], [3.184, 7.69, 15.669], [-1.93, 10.244, 15.676], [0.615, 8.962, 15.727], [-5.12, 7.054, 17.46], [-2.566, 5.775, 17.483], [0.008, 4.482, 17.483], [-6.426, 4.464, 17.463], [-3.863, 3.189, 17.487], [-1.288, 1.898, 17.488], [-3.846, 9.609, 17.458], [-1.304, 8.33, 17.488], [1.298, 7.042, 17.488], [1.929, 5.116, 19.252], [-3.216, 7.688, 19.259], [-0.644, 6.402, 19.255], [0.647, 2.553, 19.244], [-4.498, 5.125, 19.241], [-1.924, 3.839, 19.25], [3.211, 7.68, 19.268], [-1.934, 10.251, 19.267], [0.637, 8.965, 19.262], [-5.134, 7.04, 21.052], [-2.587, 5.761, 21.022], [0.015, 4.474, 21.022], [-6.401, 4.493, 21.047], [-3.848, 3.214, 21.022], [-1.272, 1.92, 21.022], [-3.861, 9.597, 21.051], [-1.297, 8.32, 21.027], [1.278, 7.029, 21.027], [1.902, 5.126, 22.841], [-3.213, 7.681, 22.831], [-0.667, 6.399, 22.782], [0.642, 2.559, 22.831], [-4.471, 5.114, 22.843], [-1.903, 3.841, 22.781], [3.186, 7.696, 22.798], [-1.91, 10.241, 22.794], [0.638, 8.968, 22.782]]}, "structure_relaxed_in_r2scan": {"lattice_angstrom": [[3.846, 7.693, 0.0], [-7.693, 3.846, 0.0], [2.545, -0.65, 38.512]], "species": ["Cu", "Cu", "Cu", "Cu", "Cu", "Cu", "Cu", "Cu", "Cu", "Au", "Au", "Au", "Au", "Au", "Au", "Au", "Au", "Au", "Si", "Si", "Si", "Si", "Si", "Si", "Si", "Si", "Si", "Si", "Si", "Si", "Si", "Si", "Si", "Si", "Si", "Si", "Si", "Si", "Si", "Si", "Si", "Si", "Si", "Si", "Si", "Si", "Si", "Si", "Si", "Si", "Si", "Si", "Si", "Si", "Si", "Si", "Si", "Si", "Si", "Si", "Si", "Si", "Si", "Si", "Si", "Si", "Si", "Si", "Si", "Si", "Si", "Si", "Si", "Si", "Si", "Si", "Si", "Si", "Si", "Si", "Si", "Si", "Si", "Si", "Si", "Si", "Si", "Si", "Si", "Si", "Si", "Si", "Si", "Si", "Si", "Si", "Si", "Si", "Au", "Au", "Au", "Au", "Au", "Au", "Au", "Au", "Au", "Cu", "Cu", "Cu", "Cu", "Cu", "Cu", "Cu", "Cu", "Cu", "Au", "Au", "Au", "Au", "Au", "Au", "Au", "Au", "Au", "Cu", "Cu", "Cu", "Cu", "Cu", "Cu", "Cu", "Cu", "Cu", "Au", "Au", "Au", "Au", "Au", "Au", "Au", "Au", "Au", "Cu", "Cu", "Cu", "Cu", "Cu", "Cu", "Cu", "Cu", "Cu", "Au", "Au", "Au", "Au", "Au", "Au", "Au", "Au", "Au"], "cartesian_positions_angstrom": [[0.011, 3.848, -13.957], [1.298, 6.498, -13.923], [-1.279, 1.196, -13.922], [-6.29, 3.877, -13.929], [-1.378, 7.667, -13.933], [-3.82, 2.608, -13.924], [-3.853, 8.932, -13.926], [-2.662, 5.217, -13.824], [-5.015, 6.32, -13.83], [-1.804, 3.182, -12.255], [-1.915, 9.614, -12.284], [1.822, 4.514, -12.252], [0.718, 1.841, -12.202], [-0.698, 5.856, -12.2], [0.651, 8.337, -12.095], [3.217, 7.049, -12.096], [-3.313, 7.225, -11.833], [-4.367, 4.308, -11.826], [-3.857, 2.281, -10.351], [-3.842, 9.251, -10.352], [-0.008, 2.651, -10.04], [-3.848, 5.771, -10.004], [-0.001, 5.041, -10.031], [-1.926, 9.615, -8.963], [-1.971, 2.015, -8.9], [1.968, 5.678, -8.902], [-5.813, 5.854, -8.759], [-1.886, 5.688, -8.754], [1.922, 7.693, -7.614], [-1.867, 7.707, -7.53], [-5.829, 3.835, -7.533], [-1.969, 3.811, -7.375], [-5.729, 7.727, -7.376], [0.04, 7.694, -6.157], [-3.92, 3.842, -6.109], [-3.776, 7.699, -6.11], [-7.734, 3.846, -6.158], [-0.001, 3.846, -6.084], [0.0, 9.616, -4.76], [-3.846, 5.77, -4.76], [-3.846, 9.616, -4.76], [0.0, 1.923, -4.76], [0.0, 5.77, -4.76], [1.923, 5.77, -3.4], [-1.923, 1.923, -3.4], [-1.923, 5.77, -3.4], [-1.923, 9.616, -3.4], [-5.77, 5.77, -3.4], [1.923, 7.693, -2.04], [-1.923, 3.846, -2.04], [-1.923, 7.693, -2.04], [-5.77, 3.846, -2.04], [-5.77, 7.693, -2.04], [-3.846, 7.693, -0.68], [-7.693, 3.846, -0.68], [0.0, 3.846, -0.68], [0.0, 7.693, -0.68], [-3.846, 3.846, -0.68], [-3.846, 9.616, 0.68], [0.0, 1.923, 0.68], [0.0, 5.77, 0.68], [0.0, 9.616, 0.68], [-3.846, 5.77, 0.68], [-1.923, 5.77, 2.04], [-1.923, 9.616, 2.04], [-5.77, 5.77, 2.04], [1.923, 5.77, 2.04], [-1.923, 1.923, 2.04], [-1.923, 7.693, 3.4], [-5.77, 3.846, 3.4], [-5.77, 7.693, 3.4], [1.923, 7.693, 3.4], [-1.923, 3.846, 3.4], [0.0, 3.846, 4.76], [0.0, 7.693, 4.76], [-3.846, 3.846, 4.76], [-3.846, 7.693, 4.76], [-3.846, 11.539, 4.76], [-0.07, 5.764, 6.108], [0.075, 9.621, 6.108], [-3.885, 5.768, 6.156], [-3.845, 9.616, 6.083], [0.042, 1.924, 6.156], [-1.877, 9.65, 7.373], [1.883, 5.733, 7.375], [-1.863, 1.933, 7.532], [-1.978, 5.754, 7.53], [-5.767, 5.767, 7.611], [-1.959, 7.773, 8.753], [1.968, 7.606, 8.757], [-5.719, 3.753, 8.898], [1.881, 3.936, 8.899], [-1.919, 3.845, 8.961], [0.004, 7.685, 10.002], [-3.836, 10.809, 10.036], [-3.843, 8.419, 10.03], [-3.833, 3.484, 10.348], [-0.001, 4.206, 10.349], [-0.53, 6.23, 11.83], [0.525, 9.148, 11.822], [0.634, 2.559, 12.092], [-4.493, 5.118, 12.092], [3.133, 7.768, 12.199], [-3.144, 7.599, 12.196], [2.029, 5.093, 12.245], [-2.038, 10.271, 12.252], [-1.925, 3.839, 12.281], [-1.178, 8.235, 13.819], [1.174, 7.131, 13.827], [0.014, 4.523, 13.921], [-3.867, 3.154, 13.92], [-5.139, 6.956, 13.919], [-1.397, 1.884, 13.926], [-2.464, 5.787, 13.929], [-6.408, 4.564, 13.919], [-3.854, 9.606, 13.952], [1.925, 5.127, 15.652], [-3.192, 7.677, 15.668], [-0.623, 6.409, 15.733], [0.612, 2.556, 15.704], [-4.472, 5.116, 15.701], [-1.926, 3.834, 15.7], [3.184, 7.694, 15.666], [-1.932, 10.24, 15.648], [0.611, 8.959, 15.732], [-5.133, 7.062, 17.447], [-2.564, 5.768, 17.479], [0.016, 4.486, 17.465], [-6.418, 4.453, 17.458], [-3.869, 3.193, 17.468], [-1.296, 1.895, 17.486], [-3.844, 9.612, 17.455], [-1.317, 8.341, 17.484], [1.309, 7.032, 17.481], [1.932, 5.119, 19.253], [-3.223, 7.684, 19.256], [-0.646, 6.402, 19.254], [0.642, 2.553, 19.23], [-4.5, 5.123, 19.233], [-1.922, 3.838, 19.243], [3.209, 7.68, 19.275], [-1.932, 10.25, 19.278], [0.63, 8.964, 19.265], [-5.14, 7.037, 21.053], [-2.601, 5.772, 21.028], [0.025, 4.462, 21.024], [-6.412, 4.504, 21.05], [-3.842, 3.215, 21.022], [-1.269, 1.916, 21.04], [-3.851, 9.588, 21.061], [-1.308, 8.317, 21.043], [1.273, 7.035, 21.029], [1.899, 5.127, 22.84], [-3.218, 7.676, 22.858], [-0.67, 6.394, 22.775], [0.639, 2.563, 22.859], [-4.477, 5.109, 22.843], [-1.904, 3.844, 22.775], [3.179, 7.687, 22.808], [-1.905, 10.248, 22.804], [0.633, 8.969, 22.808]]}}, {"contact_face": "(001)", "contact_strains_percent": [5.3, 5.3], "area_angstrom2": 74.0, "formula": "Au40Cu32Si80", "electron_barrier_eV": 0.66, "hole_barrier_eV": 0.46, "interface_energy_J_per_m2": 0.76, "k_mesh": [4, 4, 1], "largest_force_eV_per_angstrom": 0.054, "relaxation_settled": true, "thickest_mixed_layer_angstrom": 0.0, "contact_atoms": 72, "contact_atoms_over_3.6_angstrom_from_the_semiconductors": 52, "structure_from_the_learned_potential": {"lattice_angstrom": [[3.846, 7.693, 0.0], [-7.693, 3.846, 0.0], [-5.256, -1.748, 36.836]], "species": ["Au", "Au", "Au", "Au", "Au", "Au", "Au", "Au", "Cu", "Cu", "Cu", "Cu", "Cu", "Cu", "Cu", "Cu", "Au", "Au", "Au", "Au", "Au", "Au", "Au", "Au", "Si", "Si", "Si", "Si", "Si", "Si", "Si", "Si", "Si", "Si", "Si", "Si", "Si", "Si", "Si", "Si", "Si", "Si", "Si", "Si", "Si", "Si", "Si", "Si", "Si", "Si", "Si", "Si", "Si", "Si", "Si", "Si", "Si", "Si", "Si", "Si", "Si", "Si", "Si", "Si", "Si", "Si", "Si", "Si", "Si", "Si", "Si", "Si", "Si", "Si", "Si", "Si", "Si", "Si", "Si", "Si", "Si", "Si", "Si", "Si", "Si", "Si", "Si", "Si", "Si", "Si", "Si", "Si", "Si", "Si", "Si", "Si", "Si", "Si", "Si", "Si", "Si", "Si", "Si", "Si", "Au", "Au", "Au", "Au", "Au", "Au", "Au", "Au", "Cu", "Cu", "Cu", "Cu", "Cu", "Cu", "Cu", "Cu", "Au", "Au", "Au", "Au", "Au", "Au", "Au", "Au", "Cu", "Cu", "Cu", "Cu", "Cu", "Cu", "Cu", "Cu", "Au", "Au", "Au", "Au", "Au", "Au", "Au", "Au", "Cu", "Cu", "Cu", "Cu", "Cu", "Cu", "Cu", "Cu"], "cartesian_positions_angstrom": [[-1.882, 6.03, -15.372], [-2.853, 8.989, -15.307], [0.041, 0.351, -15.326], [-0.857, 3.218, -15.302], [1.039, 7.118, -15.225], [-4.744, 5.09, -15.223], [1.965, 4.177, -15.19], [-3.766, 2.232, -15.171], [-3.713, 7.028, -13.773], [-1.019, 7.879, -13.761], [-5.851, 3.222, -13.705], [2.956, 6.21, -13.687], [-0.018, 5.171, -13.693], [0.924, 2.187, -13.626], [-2.616, 4.137, -13.618], [-1.673, 1.376, -13.566], [-3.842, 2.146, -12.322], [-4.696, 5.143, -12.292], [-2.852, 8.886, -12.167], [-5.583, 8.056, -12.168], [0.914, 7.094, -12.12], [-1.978, 6.141, -11.923], [0.035, 0.236, -11.853], [-0.618, 3.423, -11.801], [0.03, 5.457, -10.446], [-3.826, 9.95, -10.24], [-0.021, 1.833, -10.088], [-3.84, 5.041, -10.036], [-3.83, 2.614, -10.002], [1.902, 5.754, -8.979], [-1.845, 5.707, -8.936], [-1.943, 9.714, -8.838], [-5.747, 5.734, -8.811], [-1.941, 1.948, -8.77], [-1.921, 7.688, -7.593], [-5.72, 7.71, -7.532], [1.855, 7.653, -7.519], [-1.857, 3.868, -7.427], [-5.812, 3.862, -7.387], [-0.042, 7.681, -6.143], [-3.828, 3.855, -6.105], [-3.815, 7.693, -6.155], [-7.764, 3.842, -6.109], [0.069, 3.853, -6.11], [0.0, 9.616, -4.76], [-3.846, 5.77, -4.76], [-3.846, 9.616, -4.76], [0.0, 1.923, -4.76], [0.0, 5.77, -4.76], [1.923, 5.77, -3.4], [-1.923, 1.923, -3.4], [-1.923, 5.77, -3.4], [-1.923, 9.616, -3.4], [-5.77, 5.77, -3.4], [1.923, 7.693, -2.04], [-1.923, 3.846, -2.04], [-1.923, 7.693, -2.04], [-5.77, 3.846, -2.04], [-5.77, 7.693, -2.04], [-3.846, 7.693, -0.68], [-7.693, 3.846, -0.68], [0.0, 3.846, -0.68], [0.0, 7.693, -0.68], [-3.846, 3.846, -0.68], [-3.846, 9.616, 0.68], [0.0, 1.923, 0.68], [0.0, 5.77, 0.68], [0.0, 9.616, 0.68], [-3.846, 5.77, 0.68], [-1.923, 5.77, 2.04], [-1.923, 9.616, 2.04], [-5.77, 5.77, 2.04], [1.923, 5.77, 2.04], [-1.923, 1.923, 2.04], [-1.923, 7.693, 3.4], [-5.77, 3.846, 3.4], [-5.77, 7.693, 3.4], [1.923, 7.693, 3.4], [-1.923, 3.846, 3.4], [0.0, 3.846, 4.76], [0.0, 7.693, 4.76], [-3.846, 3.846, 4.76], [-3.846, 7.693, 4.76], [-3.846, 11.539, 4.76], [0.036, 5.777, 6.15], [-0.073, 9.609, 6.107], [-3.776, 5.776, 6.107], [-3.88, 9.61, 6.152], [-0.006, 1.921, 6.11], [-5.712, 5.777, 7.403], [-1.992, 1.904, 7.415], [-1.976, 9.589, 7.53], [-1.868, 5.797, 7.529], [1.924, 5.771, 7.59], [-1.912, 3.807, 8.783], [-5.781, 3.883, 8.788], [-5.722, 7.616, 8.879], [1.863, 7.757, 8.904], [-1.918, 7.694, 8.991], [-0.009, 3.134, 9.987], [0.007, 0.709, 9.997], [-3.842, 3.86, 10.099], [-3.844, 7.411, 10.343], [-0.013, 7.951, 10.394], [-3.488, 2.245, 11.827], [-4.076, 5.472, 11.842], [-1.19, 6.287, 12.084], [-2.472, 9.13, 12.095], [1.584, 7.156, 12.131], [-5.221, 8.272, 12.178], [-7.208, 4.287, 12.313], [-0.314, 3.458, 12.318], [-2.45, 4.284, 13.585], [-5.082, 3.452, 13.597], [-1.536, 1.513, 13.667], [-6.0, 6.22, 13.684], [-3.263, 7.183, 13.709], [-0.38, 8.221, 13.713], [0.642, 5.367, 13.815], [-4.297, 10.077, 13.817], [-0.41, 3.371, 15.208], [-7.117, 4.366, 15.218], [-2.285, 9.186, 15.235], [-1.367, 6.235, 15.242], [-3.314, 2.443, 15.314], [-4.198, 5.297, 15.316], [-5.182, 8.143, 15.345], [1.53, 7.279, 15.356], [-6.209, 6.238, 16.854], [-5.245, 3.409, 16.863], [-2.27, 4.344, 16.87], [-1.317, 1.49, 16.86], [-4.198, 10.121, 16.839], [-3.21, 7.265, 16.856], [-0.438, 8.167, 16.854], [0.539, 5.286, 16.835], [-5.205, 8.177, 18.39], [-4.229, 5.335, 18.398], [-1.34, 6.263, 18.464], [-0.39, 3.381, 18.454], [-7.136, 4.34, 18.451], [-2.294, 9.178, 18.456], [-3.281, 2.423, 18.388], [1.538, 7.218, 18.405], [-6.137, 6.285, 20.015], [-5.128, 3.43, 20.0], [-2.362, 4.326, 20.002], [-1.416, 1.452, 20.009], [-4.282, 10.048, 19.986], [-3.307, 7.262, 19.98], [-0.328, 8.21, 19.996], [0.619, 5.296, 20.003]]}, "structure_relaxed_in_r2scan": {"lattice_angstrom": [[3.846, 7.693, 0.0], [-7.693, 3.846, 0.0], [-5.266, -1.74, 36.808]], "species": ["Au", "Au", "Au", "Au", "Au", "Au", "Au", "Au", "Cu", "Cu", "Cu", "Cu", "Cu", "Cu", "Cu", "Cu", "Au", "Au", "Au", "Au", "Au", "Au", "Au", "Au", "Si", "Si", "Si", "Si", "Si", "Si", "Si", "Si", "Si", "Si", "Si", "Si", "Si", "Si", "Si", "Si", "Si", "Si", "Si", "Si", "Si", "Si", "Si", "Si", "Si", "Si", "Si", "Si", "Si", "Si", "Si", "Si", "Si", "Si", "Si", "Si", "Si", "Si", "Si", "Si", "Si", "Si", "Si", "Si", "Si", "Si", "Si", "Si", "Si", "Si", "Si", "Si", "Si", "Si", "Si", "Si", "Si", "Si", "Si", "Si", "Si", "Si", "Si", "Si", "Si", "Si", "Si", "Si", "Si", "Si", "Si", "Si", "Si", "Si", "Si", "Si", "Si", "Si", "Si", "Si", "Au", "Au", "Au", "Au", "Au", "Au", "Au", "Au", "Cu", "Cu", "Cu", "Cu", "Cu", "Cu", "Cu", "Cu", "Au", "Au", "Au", "Au", "Au", "Au", "Au", "Au", "Cu", "Cu", "Cu", "Cu", "Cu", "Cu", "Cu", "Cu", "Au", "Au", "Au", "Au", "Au", "Au", "Au", "Au", "Cu", "Cu", "Cu", "Cu", "Cu", "Cu", "Cu", "Cu"], "cartesian_positions_angstrom": [[-1.888, 6.006, -15.409], [-2.866, 8.981, -15.306], [0.022, 0.346, -15.36], [-0.84, 3.213, -15.302], [1.045, 7.133, -15.189], [-4.732, 5.064, -15.197], [1.962, 4.171, -15.15], [-3.774, 2.23, -15.131], [-3.668, 6.991, -13.781], [-1.054, 7.85, -13.757], [-5.905, 3.224, -13.698], [2.974, 6.242, -13.671], [-0.058, 5.201, -13.692], [0.918, 2.128, -13.623], [-2.55, 4.127, -13.584], [-1.653, 1.394, -13.54], [-3.875, 2.14, -12.326], [-4.678, 5.108, -12.295], [-2.876, 8.881, -12.173], [-5.566, 8.033, -12.257], [0.901, 7.087, -12.111], [-1.992, 6.136, -11.869], [-0.008, 0.245, -11.787], [-0.547, 3.439, -11.787], [0.023, 5.465, -10.427], [-3.811, 9.917, -10.224], [-0.024, 1.868, -10.055], [-3.855, 5.029, -10.028], [-3.822, 2.61, -10.012], [1.909, 5.739, -8.97], [-1.862, 5.724, -8.932], [-1.925, 9.706, -8.832], [-5.743, 5.742, -8.798], [-1.95, 1.946, -8.759], [-1.918, 7.691, -7.578], [-5.72, 7.71, -7.511], [1.858, 7.646, -7.516], [-1.861, 3.87, -7.432], [-5.815, 3.86, -7.391], [-0.038, 7.682, -6.138], [-3.832, 3.857, -6.111], [-3.809, 7.695, -6.146], [-7.76, 3.841, -6.11], [0.059, 3.854, -6.11], [0.0, 9.616, -4.76], [-3.846, 5.77, -4.76], [-3.846, 9.616, -4.76], [0.0, 1.923, -4.76], [0.0, 5.77, -4.76], [1.923, 5.77, -3.4], [-1.923, 1.923, -3.4], [-1.923, 5.77, -3.4], [-1.923, 9.616, -3.4], [-5.77, 5.77, -3.4], [1.923, 7.693, -2.04], [-1.923, 3.846, -2.04], [-1.923, 7.693, -2.04], [-5.77, 3.846, -2.04], [-5.77, 7.693, -2.04], [-3.846, 7.693, -0.68], [-7.693, 3.846, -0.68], [0.0, 3.846, -0.68], [0.0, 7.693, -0.68], [-3.846, 3.846, -0.68], [-3.846, 9.616, 0.68], [0.0, 1.923, 0.68], [0.0, 5.77, 0.68], [0.0, 9.616, 0.68], [-3.846, 5.77, 0.68], [-1.923, 5.77, 2.04], [-1.923, 9.616, 2.04], [-5.77, 5.77, 2.04], [1.923, 5.77, 2.04], [-1.923, 1.923, 2.04], [-1.923, 7.693, 3.4], [-5.77, 3.846, 3.4], [-5.77, 7.693, 3.4], [1.923, 7.693, 3.4], [-1.923, 3.846, 3.4], [0.0, 3.846, 4.76], [0.0, 7.693, 4.76], [-3.846, 3.846, 4.76], [-3.846, 7.693, 4.76], [-3.846, 11.539, 4.76], [0.039, 5.778, 6.142], [-0.063, 9.608, 6.107], [-3.779, 5.778, 6.106], [-3.879, 9.61, 6.144], [-0.001, 1.921, 6.116], [-5.708, 5.784, 7.407], [-1.984, 1.9, 7.415], [-1.973, 9.591, 7.516], [-1.866, 5.802, 7.514], [1.927, 5.77, 7.576], [-1.903, 3.814, 8.765], [-5.781, 3.882, 8.776], [-5.729, 7.63, 8.881], [1.883, 7.746, 8.9], [-1.912, 7.699, 8.974], [-0.018, 3.139, 9.994], [0.022, 0.72, 10.0], [-3.835, 3.852, 10.062], [-3.841, 7.442, 10.33], [0.002, 7.926, 10.374], [-3.574, 2.236, 11.794], [-3.992, 5.474, 11.796], [-1.161, 6.284, 12.106], [-2.501, 9.146, 12.147], [1.577, 7.162, 12.137], [-5.212, 8.259, 12.181], [-7.244, 4.295, 12.321], [-0.275, 3.448, 12.33], [-2.454, 4.254, 13.575], [-5.067, 3.505, 13.59], [-1.603, 1.533, 13.651], [-5.936, 6.192, 13.67], [-3.27, 7.172, 13.704], [-0.364, 8.226, 13.713], [0.678, 5.36, 13.833], [-4.34, 10.079, 13.841], [-0.399, 3.352, 15.181], [-7.136, 4.376, 15.19], [-2.287, 9.203, 15.198], [-1.364, 6.222, 15.205], [-3.332, 2.453, 15.336], [-4.172, 5.3, 15.346], [-5.171, 8.119, 15.361], [1.516, 7.295, 15.377], [-6.241, 6.205, 16.856], [-5.265, 3.433, 16.867], [-2.242, 4.327, 16.876], [-1.288, 1.505, 16.869], [-4.172, 10.123, 16.821], [-3.162, 7.295, 16.849], [-0.486, 8.149, 16.841], [0.501, 5.281, 16.814], [-5.231, 8.162, 18.334], [-4.215, 5.362, 18.369], [-1.353, 6.244, 18.474], [-0.383, 3.381, 18.48], [-7.15, 4.324, 18.476], [-2.287, 9.214, 18.466], [-3.292, 2.4, 18.354], [1.531, 7.22, 18.363], [-6.107, 6.287, 20.006], [-5.085, 3.456, 19.993], [-2.402, 4.3, 19.984], [-1.466, 1.447, 20.003], [-4.326, 10.006, 19.956], [-3.338, 7.299, 19.95], [-0.317, 8.207, 19.975], [0.64, 5.299, 19.984]]}}, {"contact_face": "(001)", "contact_strains_percent": [-5.8, -5.8], "area_angstrom2": 59.2, "formula": "Au32Cu24Si64", "electron_barrier_eV": 0.58, "hole_barrier_eV": 0.54, "interface_energy_J_per_m2": 0.48, "k_mesh": [4, 4, 1], "largest_force_eV_per_angstrom": 0.027, "relaxation_settled": true, "thickest_mixed_layer_angstrom": 0.0, "contact_atoms": 56, "contact_atoms_over_3.6_angstrom_from_the_semiconductors": 40, "structure_from_the_learned_potential": {"lattice_angstrom": [[7.693, 0.0, 0.0], [0.0, 7.693, 0.0], [-1.929, 3.833, 35.936]], "species": ["Cu", "Cu", "Cu", "Cu", "Cu", "Cu", "Cu", "Cu", "Au", "Au", "Au", "Au", "Au", "Au", "Au", "Au", "Si", "Si", "Si", "Si", "Si", "Si", "Si", "Si", "Si", "Si", "Si", "Si", "Si", "Si", "Si", "Si", "Si", "Si", "Si", "Si", "Si", "Si", "Si", "Si", "Si", "Si", "Si", "Si", "Si", "Si", "Si", "Si", "Si", "Si", "Si", "Si", "Si", "Si", "Si", "Si", "Si", "Si", "Si", "Si", "Si", "Si", "Si", "Si", "Si", "Si", "Si", "Si", "Si", "Si", "Si", "Si", "Si", "Si", "Si", "Si", "Si", "Si", "Si", "Si", "Au", "Au", "Au", "Au", "Au", "Au", "Au", "Au", "Cu", "Cu", "Cu", "Cu", "Cu", "Cu", "Cu", "Cu", "Au", "Au", "Au", "Au", "Au", "Au", "Au", "Au", "Cu", "Cu", "Cu", "Cu", "Cu", "Cu", "Cu", "Cu", "Au", "Au", "Au", "Au", "Au", "Au", "Au", "Au"], "cartesian_positions_angstrom": [[5.772, 3.854, -14.134], [1.93, 7.7, -14.134], [1.927, 3.854, -14.133], [5.772, 7.7, -14.133], [7.696, 5.78, -14.108], [3.85, 1.933, -14.108], [7.697, 1.933, -14.108], [3.85, 5.78, -14.107], [5.774, 1.932, -12.381], [1.926, 5.779, -12.381], [5.774, 5.777, -12.381], [1.927, 1.931, -12.381], [3.852, 7.701, -11.742], [3.85, 3.854, -11.741], [7.696, 7.701, -11.74], [7.698, 3.854, -11.74], [3.852, 5.778, -10.226], [3.852, 1.931, -10.226], [0.005, 5.778, -10.224], [0.005, 1.931, -10.224], [5.774, 1.928, -8.853], [5.774, 5.775, -8.852], [1.929, 5.773, -8.853], [1.929, 1.927, -8.854], [1.926, 3.849, -7.491], [5.772, 3.85, -7.49], [1.926, 7.696, -7.491], [5.773, 7.697, -7.49], [3.849, 3.848, -6.125], [3.849, 0.001, -6.126], [0.002, 3.848, -6.125], [0.002, 0.001, -6.125], [3.846, 5.77, -4.76], [3.846, 1.923, -4.76], [0.0, 5.77, -4.76], [0.0, 1.923, -4.76], [5.77, 1.923, -3.4], [5.77, 5.77, -3.4], [1.923, 1.923, -3.4], [1.923, 5.77, -3.4], [5.77, 3.846, -2.04], [5.77, 7.693, -2.04], [1.923, 3.846, -2.04], [1.923, 7.693, -2.04], [0.0, 0.0, -0.68], [0.0, 3.846, -0.68], [3.846, 0.0, -0.68], [3.846, 3.846, -0.68], [0.0, 1.923, 0.68], [0.0, 5.77, 0.68], [3.846, 1.923, 0.68], [3.846, 5.77, 0.68], [1.923, 5.77, 2.04], [1.923, 1.923, 2.04], [5.77, 5.77, 2.04], [5.77, 1.923, 2.04], [1.923, 7.693, 3.4], [1.923, 3.846, 3.4], [5.77, 7.693, 3.4], [5.77, 3.846, 3.4], [3.846, 3.846, 4.76], [3.846, 0.0, 4.76], [0.0, 3.846, 4.76], [0.0, 0.0, 4.76], [3.844, 5.769, 6.124], [3.844, 1.922, 6.124], [7.692, 5.769, 6.123], [7.691, 1.922, 6.123], [1.92, 5.766, 7.488], [5.768, 1.92, 7.488], [1.92, 1.92, 7.488], [5.767, 5.767, 7.488], [5.767, 3.842, 8.847], [5.767, 7.689, 8.847], [1.921, 3.842, 8.847], [1.922, 7.688, 8.847], [-0.002, 7.69, 10.215], [3.844, 7.69, 10.216], [3.844, 3.843, 10.216], [7.69, 3.843, 10.215], [7.685, 5.766, 11.73], [3.84, 5.766, 11.73], [7.686, 1.919, 11.73], [3.839, 1.919, 11.73], [1.916, 3.842, 12.37], [1.916, 7.688, 12.37], [5.763, 7.689, 12.37], [5.763, 3.841, 12.371], [7.687, 7.687, 14.096], [3.84, 7.689, 14.096], [3.84, 3.842, 14.096], [7.688, 3.841, 14.096], [1.921, 1.918, 14.123], [5.765, 5.765, 14.124], [1.92, 5.764, 14.124], [5.768, 1.918, 14.124], [5.766, 7.688, 16.034], [3.844, 5.765, 16.034], [5.766, 3.842, 16.033], [3.844, 1.918, 16.034], [1.92, 7.688, 16.034], [7.69, 5.765, 16.034], [1.92, 3.842, 16.034], [7.69, 1.918, 16.034], [3.844, 7.689, 17.964], [1.92, 5.766, 17.962], [3.844, 3.842, 17.964], [1.92, 1.919, 17.962], [7.69, 7.688, 17.964], [5.766, 5.765, 17.962], [7.69, 3.842, 17.964], [5.767, 1.919, 17.962], [5.767, 7.688, 19.892], [3.844, 5.764, 19.894], [5.767, 3.842, 19.892], [3.844, 1.918, 19.893], [1.921, 7.688, 19.891], [7.69, 5.764, 19.893], [1.921, 3.842, 19.891], [7.69, 1.918, 19.894]]}, "structure_relaxed_in_r2scan": {"lattice_angstrom": [[7.693, 0.0, 0.0], [0.0, 7.693, 0.0], [-1.929, 3.839, 36.097]], "species": ["Cu", "Cu", "Cu", "Cu", "Cu", "Cu", "Cu", "Cu", "Au", "Au", "Au", "Au", "Au", "Au", "Au", "Au", "Si", "Si", "Si", "Si", "Si", "Si", "Si", "Si", "Si", "Si", "Si", "Si", "Si", "Si", "Si", "Si", "Si", "Si", "Si", "Si", "Si", "Si", "Si", "Si", "Si", "Si", "Si", "Si", "Si", "Si", "Si", "Si", "Si", "Si", "Si", "Si", "Si", "Si", "Si", "Si", "Si", "Si", "Si", "Si", "Si", "Si", "Si", "Si", "Si", "Si", "Si", "Si", "Si", "Si", "Si", "Si", "Si", "Si", "Si", "Si", "Si", "Si", "Si", "Si", "Au", "Au", "Au", "Au", "Au", "Au", "Au", "Au", "Cu", "Cu", "Cu", "Cu", "Cu", "Cu", "Cu", "Cu", "Au", "Au", "Au", "Au", "Au", "Au", "Au", "Au", "Cu", "Cu", "Cu", "Cu", "Cu", "Cu", "Cu", "Cu", "Au", "Au", "Au", "Au", "Au", "Au", "Au", "Au"], "cartesian_positions_angstrom": [[5.771, 3.85, -14.219], [1.927, 7.696, -14.219], [1.925, 3.85, -14.218], [5.771, 7.696, -14.218], [7.695, 5.774, -14.193], [3.849, 1.927, -14.193], [7.695, 1.927, -14.193], [3.849, 5.774, -14.193], [5.773, 1.926, -12.45], [1.926, 5.772, -12.45], [5.773, 5.771, -12.45], [1.926, 1.925, -12.45], [3.85, 7.695, -11.712], [3.849, 3.849, -11.712], [7.695, 7.695, -11.711], [7.697, 3.849, -11.711], [3.849, 5.772, -10.219], [3.849, 1.925, -10.219], [0.002, 5.772, -10.218], [0.002, 1.926, -10.218], [5.772, 1.924, -8.844], [5.771, 5.771, -8.843], [1.925, 5.771, -8.844], [1.926, 1.925, -8.844], [1.924, 3.847, -7.479], [5.771, 3.847, -7.479], [1.924, 7.694, -7.479], [5.771, 7.694, -7.479], [3.847, 3.847, -6.12], [3.847, 0.001, -6.12], [0.001, 3.847, -6.12], [0.001, 0.001, -6.12], [3.846, 5.77, -4.76], [3.846, 1.923, -4.76], [0.0, 5.77, -4.76], [0.0, 1.923, -4.76], [5.77, 1.923, -3.4], [5.77, 5.77, -3.4], [1.923, 1.923, -3.4], [1.923, 5.77, -3.4], [5.77, 3.846, -2.04], [5.77, 7.693, -2.04], [1.923, 3.846, -2.04], [1.923, 7.693, -2.04], [0.0, 0.0, -0.68], [0.0, 3.846, -0.68], [3.846, 0.0, -0.68], [3.846, 3.846, -0.68], [0.0, 1.923, 0.68], [0.0, 5.77, 0.68], [3.846, 1.923, 0.68], [3.846, 5.77, 0.68], [1.923, 5.77, 2.04], [1.923, 1.923, 2.04], [5.77, 5.77, 2.04], [5.77, 1.923, 2.04], [1.923, 7.693, 3.4], [1.923, 3.846, 3.4], [5.77, 7.693, 3.4], [5.77, 3.846, 3.4], [3.846, 3.846, 4.76], [3.846, 0.0, 4.76], [0.0, 3.846, 4.76], [0.0, 0.0, 4.76], [3.844, 5.769, 6.113], [3.844, 1.923, 6.113], [7.691, 5.769, 6.114], [7.691, 1.923, 6.114], [1.921, 5.768, 7.468], [5.767, 1.922, 7.468], [1.921, 1.922, 7.468], [5.767, 5.768, 7.468], [5.766, 3.844, 8.827], [5.766, 7.691, 8.827], [1.92, 3.844, 8.827], [1.92, 7.691, 8.827], [-0.004, 7.691, 10.198], [3.843, 7.691, 10.198], [3.842, 3.844, 10.198], [7.689, 3.844, 10.198], [7.686, 5.767, 11.69], [3.841, 5.767, 11.691], [7.687, 1.921, 11.691], [3.84, 1.921, 11.691], [1.917, 3.844, 12.399], [1.917, 7.69, 12.399], [5.764, 7.69, 12.399], [5.764, 3.843, 12.399], [7.687, 7.689, 14.138], [3.841, 7.689, 14.138], [3.84, 3.842, 14.138], [7.687, 3.842, 14.138], [1.919, 1.92, 14.164], [5.765, 5.766, 14.164], [1.919, 5.766, 14.165], [5.766, 1.92, 14.165], [5.765, 7.689, 16.072], [3.842, 5.766, 16.085], [5.765, 3.842, 16.072], [3.842, 1.919, 16.085], [1.919, 7.689, 16.072], [7.688, 5.766, 16.085], [1.919, 3.842, 16.072], [7.688, 1.919, 16.085], [3.842, 7.689, 18.009], [1.919, 5.766, 18.018], [3.843, 3.842, 18.009], [1.919, 1.919, 18.018], [7.689, 7.689, 18.009], [5.765, 5.766, 18.019], [7.689, 3.842, 18.009], [5.765, 1.919, 18.019], [5.766, 7.689, 19.946], [3.843, 5.765, 19.959], [5.766, 3.842, 19.946], [3.843, 1.919, 19.959], [1.919, 7.689, 19.946], [7.689, 5.766, 19.959], [1.919, 3.842, 19.945], [7.689, 1.919, 19.959]]}}, {"contact_face": "(100)", "contact_strains_percent": [4.0, -5.8], "area_angstrom2": 59.2, "formula": "Au31Cu25Si72", "electron_barrier_eV": 0.61, "hole_barrier_eV": 0.51, "interface_energy_J_per_m2": 0.73, "rough_electron_barriers_at_the_semiconductors_upper_and_lower_faces_from_the_field_in_its_middle_eV": [0.55, 0.67], "k_mesh": [6, 4, 1], "largest_force_eV_per_angstrom": 0.032, "relaxation_settled": true, "thickest_mixed_layer_angstrom": 1.9, "contact_atoms": 56, "contact_atoms_over_3.6_angstrom_from_the_semiconductors": 32, "structure_from_the_learned_potential": {"lattice_angstrom": [[3.846, 3.846, 0.0], [-7.693, 7.693, 0.0], [-4.004, 2.074, 38.656]], "species": ["Au", "Au", "Au", "Au", "Au", "Au", "Cu", "Cu", "Cu", "Cu", "Cu", "Cu", "Si", "Si", "Au", "Au", "Au", "Au", "Cu", "Au", "Au", "Si", "Si", "Si", "Si", "Si", "Si", "Si", "Si", "Si", "Si", "Si", "Si", "Si", "Si", "Si", "Si", "Si", "Si", "Si", "Si", "Si", "Si", "Si", "Si", "Si", "Si", "Si", "Si", "Si", "Si", "Si", "Si", "Si", "Si", "Si", "Si", "Si", "Si", "Si", "Si", "Si", "Si", "Si", "Si", "Si", "Si", "Si", "Si", "Si", "Si", "Si", "Si", "Si", "Si", "Si", "Si", "Si", "Si", "Si", "Si", "Si", "Si", "Si", "Si", "Si", "Si", "Si", "Si", "Si", "Si", "Au", "Au", "Au", "Au", "Au", "Au", "Au", "Cu", "Cu", "Cu", "Cu", "Cu", "Cu", "Au", "Au", "Au", "Au", "Au", "Au", "Cu", "Cu", "Cu", "Cu", "Cu", "Cu", "Au", "Au", "Au", "Au", "Au", "Au", "Cu", "Cu", "Cu", "Cu", "Cu", "Cu"], "cartesian_positions_angstrom": [[-1.114, 4.969, -17.698], [-1.822, 9.512, -17.681], [1.488, 2.367, -17.626], [-3.769, 7.614, -17.63], [-3.075, 3.094, -17.621], [-0.42, 0.424, -17.614], [1.173, 4.726, -16.249], [-1.53, 7.192, -16.246], [-3.397, 5.382, -16.235], [-0.806, 2.662, -16.202], [-3.985, 9.751, -15.973], [-5.925, 7.852, -15.963], [-0.411, 0.536, -15.005], [-3.737, 7.48, -14.911], [-1.086, 4.911, -14.897], [-1.701, 9.292, -14.722], [1.501, 2.642, -14.654], [0.58, 7.048, -14.608], [-0.94, 2.421, -13.615], [-5.764, 7.835, -13.218], [-1.987, 7.039, -13.069], [2.031, 4.19, -12.829], [-2.004, 4.444, -12.697], [-3.898, 7.641, -11.668], [-7.553, 7.692, -11.586], [-0.144, 7.686, -11.576], [0.025, 3.87, -11.568], [-3.81, 9.578, -10.273], [-3.945, 5.772, -10.222], [0.047, 1.919, -10.216], [0.027, 5.796, -10.185], [-1.958, 5.777, -8.888], [-5.724, 9.62, -8.869], [-1.885, 1.935, -8.845], [-1.961, 9.611, -8.819], [-1.919, 3.864, -7.495], [1.946, 3.849, -7.494], [-5.775, 7.703, -7.485], [-1.935, 7.68, -7.482], [0.004, 0.005, -6.116], [0.01, 3.849, -6.132], [0.001, 7.69, -6.128], [-3.853, 7.69, -6.12], [0.0, 1.923, -4.76], [0.0, 5.77, -4.76], [-3.846, 5.77, -4.76], [-3.846, 9.616, -4.76], [-5.77, 5.77, -3.4], [1.923, 1.923, -3.4], [-1.923, 1.923, -3.4], [-1.923, 5.77, -3.4], [-5.77, 7.693, -2.04], [1.923, 3.846, -2.04], [-1.923, 3.846, -2.04], [-1.923, 7.693, -2.04], [0.0, 7.693, -0.68], [-3.846, 7.693, -0.68], [0.0, 0.0, -0.68], [0.0, 3.846, -0.68], [-3.846, 5.77, 0.68], [-3.846, 9.616, 0.68], [0.0, 1.923, 0.68], [0.0, 5.77, 0.68], [-1.923, 1.923, 2.04], [-1.923, 5.77, 2.04], [-1.923, 9.616, 2.04], [-5.77, 9.616, 2.04], [-1.923, 3.846, 3.4], [-1.923, 7.693, 3.4], [-5.77, 7.693, 3.4], [1.923, 3.846, 3.4], [0.0, 0.0, 4.76], [0.0, 3.846, 4.76], [-3.846, 3.846, 4.76], [-3.846, 7.693, 4.76], [-0.002, 1.922, 6.146], [0.033, 5.773, 6.096], [-3.848, 5.769, 6.163], [-3.883, 9.612, 6.097], [-1.846, 5.761, 7.478], [-2.005, 9.62, 7.48], [1.909, 5.772, 7.506], [-5.76, 9.605, 7.508], [-1.928, 7.688, 8.834], [1.922, 3.842, 8.863], [-1.869, 3.857, 8.865], [-5.828, 7.674, 8.87], [-3.916, 6.983, 10.063], [-3.782, 4.536, 10.066], [0.031, 3.779, 10.278], [-0.037, 0.07, 10.282], [-1.929, 7.685, 11.502], [0.009, 5.79, 11.615], [-3.847, 9.601, 11.619], [-0.007, 1.927, 11.892], [1.919, 3.846, 12.312], [-4.996, 7.074, 12.31], [-2.707, 4.474, 12.317], [-0.36, 4.111, 13.662], [-7.338, 7.433, 13.658], [-5.505, 9.292, 13.719], [-2.188, 2.251, 13.727], [-2.84, 6.755, 13.765], [-1.028, 8.647, 13.759], [-0.611, 6.384, 15.097], [-3.246, 9.016, 15.109], [0.004, 1.921, 15.154], [-5.154, 7.07, 15.161], [-2.554, 4.484, 15.154], [1.927, 3.844, 15.182], [1.592, 6.101, 16.624], [-3.523, 11.212, 16.641], [-0.984, 8.649, 16.58], [-0.328, 4.175, 16.619], [-5.439, 9.289, 16.646], [-2.884, 6.758, 16.58], [-2.596, 4.519, 18.065], [-0.001, 1.924, 18.083], [-5.111, 7.036, 18.086], [-0.664, 6.434, 18.078], [1.921, 3.85, 18.072], [-3.193, 8.964, 18.108], [1.587, 6.108, 19.491], [-3.54, 11.24, 19.552], [-0.952, 8.628, 19.588], [-0.341, 4.179, 19.485], [-5.472, 9.314, 19.557], [-2.854, 6.72, 19.582]]}, "structure_relaxed_in_r2scan": {"lattice_angstrom": [[3.846, 3.846, 0.0], [-7.693, 7.693, 0.0], [-4.016, 2.069, 38.622]], "species": ["Au", "Au", "Au", "Au", "Au", "Au", "Cu", "Cu", "Cu", "Cu", "Cu", "Cu", "Si", "Si", "Au", "Au", "Au", "Au", "Cu", "Au", "Au", "Si", "Si", "Si", "Si", "Si", "Si", "Si", "Si", "Si", "Si", "Si", "Si", "Si", "Si", "Si", "Si", "Si", "Si", "Si", "Si", "Si", "Si", "Si", "Si", "Si", "Si", "Si", "Si", "Si", "Si", "Si", "Si", "Si", "Si", "Si", "Si", "Si", "Si", "Si", "Si", "Si", "Si", "Si", "Si", "Si", "Si", "Si", "Si", "Si", "Si", "Si", "Si", "Si", "Si", "Si", "Si", "Si", "Si", "Si", "Si", "Si", "Si", "Si", "Si", "Si", "Si", "Si", "Si", "Si", "Si", "Au", "Au", "Au", "Au", "Au", "Au", "Au", "Cu", "Cu", "Cu", "Cu", "Cu", "Cu", "Au", "Au", "Au", "Au", "Au", "Au", "Cu", "Cu", "Cu", "Cu", "Cu", "Cu", "Au", "Au", "Au", "Au", "Au", "Au", "Cu", "Cu", "Cu", "Cu", "Cu", "Cu"], "cartesian_positions_angstrom": [[-1.103, 4.962, -17.7], [-1.839, 9.537, -17.693], [1.504, 2.352, -17.624], [-3.789, 7.644, -17.646], [-3.09, 3.113, -17.615], [-0.399, 0.407, -17.594], [1.166, 4.722, -16.263], [-1.552, 7.207, -16.258], [-3.403, 5.406, -16.27], [-0.8, 2.671, -16.208], [-3.97, 9.748, -15.97], [-5.924, 7.849, -15.933], [-0.425, 0.534, -14.998], [-3.731, 7.486, -14.909], [-1.118, 4.924, -14.902], [-1.672, 9.302, -14.718], [1.514, 2.617, -14.65], [0.561, 7.049, -14.633], [-0.977, 2.406, -13.646], [-5.742, 7.816, -13.181], [-1.972, 7.062, -13.05], [2.039, 4.173, -12.823], [-2.011, 4.413, -12.703], [-3.874, 7.633, -11.63], [-7.554, 7.68, -11.563], [-0.136, 7.698, -11.538], [0.03, 3.862, -11.573], [-3.808, 9.574, -10.259], [-3.945, 5.77, -10.19], [0.056, 1.92, -10.216], [0.023, 5.784, -10.184], [-1.949, 5.769, -8.878], [-5.725, 9.622, -8.86], [-1.885, 1.928, -8.849], [-1.962, 9.612, -8.8], [-1.92, 3.856, -7.497], [1.948, 3.849, -7.492], [-5.776, 7.707, -7.479], [-1.931, 7.674, -7.48], [0.005, 0.007, -6.113], [0.008, 3.849, -6.133], [0.003, 7.688, -6.126], [-3.85, 7.688, -6.119], [0.0, 1.923, -4.76], [0.0, 5.77, -4.76], [-3.846, 5.77, -4.76], [-3.846, 9.616, -4.76], [-5.77, 5.77, -3.4], [1.923, 1.923, -3.4], [-1.923, 1.923, -3.4], [-1.923, 5.77, -3.4], [-5.77, 7.693, -2.04], [1.923, 3.846, -2.04], [-1.923, 3.846, -2.04], [-1.923, 7.693, -2.04], [0.0, 7.693, -0.68], [-3.846, 7.693, -0.68], [0.0, 0.0, -0.68], [0.0, 3.846, -0.68], [-3.846, 5.77, 0.68], [-3.846, 9.616, 0.68], [0.0, 1.923, 0.68], [0.0, 5.77, 0.68], [-1.923, 1.923, 2.04], [-1.923, 5.77, 2.04], [-1.923, 9.616, 2.04], [-5.77, 9.616, 2.04], [-1.923, 3.846, 3.4], [-1.923, 7.693, 3.4], [-5.77, 7.693, 3.4], [1.923, 3.846, 3.4], [0.0, 0.0, 4.76], [0.0, 3.846, 4.76], [-3.846, 3.846, 4.76], [-3.846, 7.693, 4.76], [0.0, 1.923, 6.146], [0.029, 5.772, 6.096], [-3.846, 5.769, 6.17], [-3.874, 9.613, 6.097], [-1.845, 5.758, 7.483], [-1.999, 9.623, 7.483], [1.912, 5.773, 7.501], [-5.757, 9.611, 7.501], [-1.924, 7.689, 8.835], [1.925, 3.847, 8.857], [-1.866, 3.85, 8.874], [-5.824, 7.686, 8.87], [-3.918, 6.975, 10.052], [-3.774, 4.552, 10.058], [0.05, 3.775, 10.271], [-0.044, 0.076, 10.27], [-1.93, 7.69, 11.475], [-0.015, 5.777, 11.603], [-3.836, 9.615, 11.606], [0.0, 1.926, 11.882], [1.921, 3.853, 12.327], [-5.008, 7.078, 12.294], [-2.697, 4.48, 12.302], [-0.362, 4.107, 13.665], [-7.334, 7.439, 13.65], [-5.515, 9.291, 13.718], [-2.184, 2.257, 13.722], [-2.841, 6.772, 13.756], [-1.028, 8.633, 13.753], [-0.6, 6.373, 15.092], [-3.262, 9.031, 15.105], [0.0, 1.92, 15.142], [-5.153, 7.066, 15.142], [-2.558, 4.493, 15.139], [1.926, 3.845, 15.173], [1.588, 6.108, 16.623], [-3.514, 11.214, 16.638], [-0.99, 8.654, 16.547], [-0.333, 4.174, 16.618], [-5.441, 9.278, 16.641], [-2.891, 6.765, 16.547], [-2.617, 4.535, 18.039], [-0.005, 1.922, 18.058], [-5.106, 7.028, 18.066], [-0.689, 6.451, 18.052], [1.932, 3.838, 18.041], [-3.184, 8.952, 18.092], [1.568, 6.112, 19.438], [-3.545, 11.242, 19.544], [-0.958, 8.612, 19.589], [-0.35, 4.192, 19.426], [-5.482, 9.314, 19.541], [-2.851, 6.72, 19.58]]}}], "notes_on_the_results": {"notes": ["the chemical potentials given are in the middle of the range that the two crystals allow; the search could add or remove atoms at those, as if from a reservoir, and the interface energy includes what that gained; had the two crystals been their only source, with pure elements left over, the same cells would give about 0.7 J/m², or less if those elements reacted in turn", "in 1 of its 4 cells the two crystals have mixed, so the interface isn't abrupt: the barrier there is that of the mixed layer found, and not of the contact's own crystal and face, and the interface energy includes the heat of that reaction, as far as this thin cell and short search let it go"]}, "run_times": ["structure search with the learned potential PET-MAD, 8 runs (120 to 178 atoms): 453 to 1,376 s each on 16 vCPUs (AMD EPYC, Intel Xeon).", "r²SCAN relaxation in our DFT code, 4 runs (120 to 161 atoms): 96 to 209 s each on 16 vCPUs (AMD EPYC).", "r²SCAN single point in our DFT code (161 atoms): 1,165 s on 16 vCPUs (AMD EPYC).", "r²SCAN single point in our DFT code, 3 runs (120 to 152 atoms): 126 to 340 s each on 16 vCPUs (AMD EPYC)."]}